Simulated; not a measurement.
{"formula": "SrMn3(BO3)4", "space_group": "C2", "property": "Bader charges", "method": {"name": "r²SCAN+U (U = 1.7 eV on Mn), with Bader's analysis of the density", "program": "our DFT code", "known_error": "In our tests on over 100 crystals, our DFT code's and VASP's mean charges of an element differed by 0.01 e in the median, and by about 0.3 e at most, in perchlorates, where our DFT code's match a calculation with all the electrons."}, "notes": ["Sites are numbered by element in the order of the structure's list, and are given only where an element's atoms differ by 0.05 e or more.", "A Bader charge is not an oxidation state: in a salt it's usually smaller, and in an alloy it also counts how the atoms share the space.", "Our own script averages the atoms' charges, and gives any maximum of the density on a bond between two like atoms of a non-metal or metalloid to those atoms.", "The remaining notes are on the crystal's structure and ground state.", "In our tests on oxides, the gap in r²SCAN with a U missed measured ones by 0.5 eV on average, and was about as often too wide as too narrow.", "r²SCAN+U can choose the wrong magnetic order, or give one to a crystal that really has none.", "With a U, an order of the d orbitals can distort a crystal far more than it really does."], "caution": "The crystal's structure or ground state is in some doubt; see the notes after the results.", "values": {"mean_charges_e": {"Sr": 1.66, "Mn": 1.98, "B": 2.42, "O": -1.44}, "charges_of_unlike_sites_e": {"Mn1": 2.03, "Mn2": 1.96, "O1": -1.47, "O2": -1.41, "O3": -1.4, "O4": -1.45, "O5": -1.5, "O6": -1.44, "O7": -1.41}, "mean_basin_volumes_Å3": {"Sr": 15.4, "Mn": 7.5, "B": 1.5, "O": 13.1}}, "structure": {"cell": {"a": 7.526, "b": 9.411, "c": 6.137, "beta": 112.63}, "sites": [["Sr", "2a", 0, 0, 0], ["Mn", "2a", 0, 0.4336, 0], ["Mn", "4c", 0.2196, 0.7619, 0.5458], ["B", "2b", 0, 0.0449, 0.5], ["B", "2b", 0, 0.4831, 0.5], ["B", "4c", 0.2174, 0.7124, 0.0582], ["O", "2b", 0, 0.6274, 0.5], ["O", "2b", 0, 0.8955, 0.5], ["O", "4c", 0.0615, 0.4093, 0.3455], ["O", "4c", 0.1099, 0.1097, 0.3986], ["O", "4c", 0.1747, 0.7898, 0.216], ["O", "4c", 0.1915, 0.5682, 0.0273], ["O", "4c", 0.198, 0.2792, 0.083]], "relaxed_in": "r²SCAN+U (U = 1.7 eV on Mn)", "starting_structure": "a calculated one from the Alexandria database"}, "ground_state": {"method": "r²SCAN+U", "program": "our DFT code", "energy_above_hull_meV_per_atom": 62, "magnetic_order": "ferromagnetic"}, "notes_on_the_results": {"notes": ["The remaining notes are on the crystal's structure and ground state.", "The crystal's relaxation began in space group R32 with 20 atoms in the primitive cell, and didn't keep that symmetry.", "The gap depends on the magnetic order: on the k-points of the final runs in r²SCAN+U, an order with opposed spins at +6.1 meV per Mn has a gap of about 0.4 eV, where the given order has none."]}, "run_times": {"this_property": ["Our DFT code, r²SCAN+U single point with Bader charges (40 atoms, 256 k-points, spin-polarised): 5.4 min on 16 vCPUs (AMD EPYC)."]}}